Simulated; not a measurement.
{"formula": "Bi2ClF5", "space_group": "Immm", "property": "refractive index and optical absorption", "method": {"name": "r²SCAN by independent particles, moved to HSE06's gap, without excitons, local fields, phonons or spin–orbit coupling", "program": "dft", "known_error": "In our tests on 54 crystals with direct gaps over 1.2 eV, it missed the refractive index measured below the gap by 3% on average, while Abbe numbers were about a quarter too high, and absorption near the edge was often only half the measured."}, "notes": ["If p, d or f levels of Bi form a band edge, spin–orbit coupling mixes them, which can shrink the spread between polarisations.", "The onsets share the error of HSE06's gap. In our tests on 56 compounds of Tl, Pb or Bi, HSE06 without spin–orbit coupling missed the measured gap by 0.5 eV on average, and was usually too wide.", "The remaining notes are on the crystal's structure and ground state.", "Without spin–orbit coupling, the gap in r²SCAN of a compound of Pb, Bi or Po can be far wider than the real one, as it is in PbTe and Bi₂Te₃.", "With spin–orbit coupling a gap in r²SCAN is usually too narrow, so it needn't be nearer the real one than the gap without."], "caution": "Some of these results are doubtful; see the notes after them.", "structure": {"cell": {"a": 3.867, "b": 7.215, "c": 9.126}, "sites": [["Bi", "4i", 0, 0, 0.2605], ["Cl", "2b", 0, 0.5, 0.5], ["F", "2c", 0.5, 0.5, 0], ["F", "8l", 0, 0.3224, 0.1789]], "relaxed_in": "r²SCAN", "starting_structure": "a calculated one from the Alexandria database"}, "values": {"refractive_index_at_long_wavelengths": 1.94, "electronic_permittivity": 3.77, "refractive_index_at_589_nm": 1.99, "refractive_index_at_589_nm_by_polarisation": {"along a": 2.02, "along b": 1.87, "along c": 2.08}, "birefringence_at_long_wavelengths": 0.175, "birefringence_at_589_nm": 0.207, "abbe_number": 28, "onset_of_direct_absorption_at_1_per_μm_eV": 5.25, "onset_above_band_gap_eV": 0.26, "onset_of_direct_absorption_at_10_per_μm_eV": 5.35, "direct_absorption_at_589_nm_per_μm": 0, "efficiency_of_an_ideal_solar_cell_0.5_μm_thick_by_direct_absorption_percent": 0.0}, "ground_state": {"method": "r²SCAN", "program": "dft", "energy_above_hull_meV_per_atom": 17, "magnetic_order": "none"}, "notes_on_the_results": {"notes": ["Every transition is moved up by 0.64 eV, which makes the least direct gap 5.25 eV, as in HSE06. The band gap in HSE06 is 4.99 eV, and without phonons nothing is absorbed between the two.", "The transition across r²SCAN's least direct gap, at Γ, is allowed: its Kane energy 2|p|²/m is 4.46 eV, as a mean over polarisations (0.00 along a, 0.00 along b and 13 along c).", "Some polarisation reaches 1 per μm at 5.25 eV, and at 5.60 eV all of them do, a spread of 0.35 eV. By axis, it is first reached at 5.34 eV along a, 5.60 eV along b and 5.25 eV along c.", "Up to 12 eV, the mean ε₂, smoothed by 0.1 eV, has peaks of 5.9 at 6.1 eV, 5.5 at 7.4 eV and 5.4 at 8.2 eV.", "Spin–orbit coupling, which is left out, narrows the least direct gap by 1.15 eV, and may move the onsets by as much."]}, "run_times": {"this_property": ["HSE06 single point with band energies (8 atoms, 45 k-points, bands at 10 k-points): 10 s on 16 vCPUs (AMD EPYC).", "r²SCAN single point with independent-particle optics (8 atoms, 135 k-points, 63 bands, k·p interpolation between the k-points): 22 s on 4 vCPUs (AMD EPYC).", "r²SCAN single point with independent-particle optics (8 atoms, 135 k-points, 1 k-point for the optics, 17 empty bands): 9 s on 4 vCPUs (AMD EPYC).", "Together these used 4.7 vCPU-minutes."]}}